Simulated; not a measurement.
{"formula": "Cs2H2Po", "space_group": "C2/c", "property": "effective masses", "method": {"name": "r²SCAN+rVV10 without spin–orbit coupling or phonons, as the bare bands' conductivity masses, averaged over each edge's carriers at 300 K", "program": "The DFT code and BoltzTraP2 26.3.1", "known_error": "Without spin–orbit coupling, masses in compounds of Tl, Pb, Bi, Po or At can be far off, and in our tests on two lead chalcogenides were about four times the measured ones or more."}, "notes": ["A carrier's mass is the harmonic mean over directions.", "The distance to the next band is the least at one k-point, among the states within 0.1 eV of the edge.", "Spin–orbit coupling on its heavy atoms can change the masses markedly.", "Coordinates of k are in the reciprocal axes of the conventional cell.", "The remaining notes are on the crystal's structure and ground state.", "Nearly all the compounds of Po from which the hull is built are copies of like elements' compounds, so a missing competing phase is likelier than usual.", "Without spin–orbit coupling, the gap in r²SCAN+rVV10 of a compound of Pb, Bi or Po can be far wider than the real one, as it is in PbTe and Bi₂Te₃.", "With spin–orbit coupling a gap in r²SCAN+rVV10 is usually too narrow, so it needn't be nearer the real one than the gap without."], "values": {"electron_mass_mₑ": 0.65, "electron_masses_by_direction_mₑ": {"along b": 0.61, "at 7° from a": 0.64, "at 7° from the normal to the ab plane": 0.71}, "electron_density_of_states_mass_mₑ": 1.6, "effective_density_of_conduction_states_at_300_K_per_cm3": 5e+19, "conduction_bottom_at": "near k = (0.2, 0.19, 0.16)", "distance_to_the_next_conduction_band_eV": 0.28, "hole_mass_mₑ": 3.0, "hole_masses_by_direction_mₑ": {"at 16° from a": 2.5, "along b": 3.1, "at 16° from the normal to the ab plane": 3.4}, "hole_density_of_states_mass_mₑ": 10, "effective_density_of_valence_states_at_300_K_per_cm3": 8.2e+20, "valence_top_at": "near k = (0.75, 0.27, −0.25)", "distance_to_the_next_valence_band_eV": 0.0}, "structure": {"cell": {"a": 11.221, "b": 6.332, "c": 10.931, "beta": 110.85}, "sites": [["Cs", "8f", 0.1283, 0.2283, 0.1293], ["H", "8f", 0.2248, 0.2913, 0.4859], ["Po", "4e", 0, 0.7242, 0.25]], "relaxed_in": "r²SCAN+rVV10", "starting_structure": "a guess, made by putting other elements into another crystal's structure, with its cell estimated from like compounds, by learned potentials and a fit to DFT's volumes"}, "ground_state": {"method": "r²SCAN+rVV10", "program": "dft", "energy_above_hull_meV_per_atom": 0, "magnetic_order": "none"}, "run_times": {"this_property": ["r²SCAN+rVV10 single point with band energies, 6 runs (10 atoms, 30 k-points): from 6 s (bands at 50 k-points) to 30 s (bands at 320 k-points) on 16 vCPUs, summing to 1.8 min.", "r²SCAN+rVV10 single point with band energies (10 atoms, 30 k-points, bands at 2 k-points): 13 s on 4 vCPUs (AMD EPYC).", "BoltzTraP2, band interpolation and Boltzmann transport (10 atoms, 8 bands, 650 irreducible k-points): 26 s on 4 vCPUs (AMD EPYC).", "Together these used 32 vCPU-minutes."]}}